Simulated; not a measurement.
{"formula": "LiAgF2", "space_group": "C2/m", "property": "effective masses", "method": {"name": "r²SCAN without spin–orbit coupling or phonons, as the bare bands' conductivity masses, averaged over each edge's carriers at 300 K", "program": "The DFT code and BoltzTraP2 26.3.1", "known_error": "In our tests against HSE06 with spin–orbit coupling, r²SCAN's mean masses were 8% off for the electrons of 12 semiconductors and 13% off for the holes of nine, which were mostly too light."}, "notes": ["A carrier's mass is the harmonic mean over directions.", "The distance to the next band is the least at one k-point, among the states within 0.1 eV of the edge.", "Coordinates of k are in the reciprocal axes of the conventional cell.", "The remaining notes are on the crystal's structure and ground state.", "r²SCAN puts Cu's and Ag's filled d levels too high, so such a compound's gap is typically 1 to 2 eV too narrow, and can close."], "structure": {"cell": {"a": 5.1, "b": 2.966, "c": 5.986, "beta": 88.4}, "sites": [["Li", "2a", 0, 0, 0], ["Ag", "2d", 0, 0.5, 0.5], ["F", "4i", 0.3283, 0, 0.1804]], "relaxed_in": "r²SCAN", "starting_structure": "a calculated one from the Alexandria database"}, "values": {"electron_mass_mₑ": 1.1, "electron_masses_by_direction_mₑ": {"at 15° from c": 0.58, "along b": 1.8, "at 15° from the normal to the bc plane": 1.8}, "electron_density_of_states_mass_mₑ": 1.2, "effective_density_of_conduction_states_at_300_K_per_cm3": 3.3e+19, "conduction_bottom_at": "Γ", "distance_to_the_next_conduction_band_eV": "over 5", "hole_mass_mₑ": 2.0, "hole_masses_by_direction_mₑ": {"along b": 1.2, "at 21° from [101]": 2.3, "at 12° from [10−1]": 3.5}, "hole_density_of_states_mass_mₑ": 6.3, "effective_density_of_valence_states_at_300_K_per_cm3": 4e+20, "valence_top_at": "zone-boundary point k = (0.5, 0.5, 0.5)", "distance_to_the_next_valence_band_eV": 1.05}, "ground_state": {"method": "r²SCAN", "program": "dft", "energy_above_hull_meV_per_atom": 22, "magnetic_order": "none"}, "notes_on_the_results": {"notes": ["Electrons, whose edge lies at Γ: 0.58 mₑ at 15° from c, 1.76 along b and 1.78 at 15° from the normal to the bc plane, with a harmonic mean of 1.05. Their density-of-states mass, with all bands and valleys, is 1.20 mₑ. At the edge's own wavevector, the next band lies 5.36 eV higher. Among the states within 0.1 eV of the edge, that vertical distance falls to about 5.18 eV."]}, "run_times": {"this_property": ["r²SCAN single point with band energies, 5 runs (4 atoms, 192 k-points): from 3 s (bands at 320 k-points) to 6 s (bands at 292 k-points) on 4 vCPUs (AMD EPYC), summing to 22 s.", "BoltzTraP2, band interpolation and Boltzmann transport (4 atoms, 2 bands, 802 irreducible k-points): 18 s on 4 vCPUs (Intel Xeon).", "Together these used 2.7 vCPU-minutes."]}}